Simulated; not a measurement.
{"material": "amorphous SrTiO₃", "defect": "interstitial Cl", "method": "These results are calculated by density functional theory, in the hybrid HSE06 unless a key names another functional. The film is modelled by 6 periodic cells, with no surface, which were chosen from 8 for a low energy and a wide gap. First the learned potential PET-MAD-S 1.6 quenched them from the melt at about 60 K/ps, with springs to keep hot anions from pairing. r²SCAN then aged each by keeping whichever of over 100 local disturbances lowered it, and r²SCAN+rVV10 relaxed it to zero stress. Plain r²SCAN then relaxed its atoms once more. Each site is a random hollow of a cell. The film only relaxes about the defect, and isn't melted or annealed with it, so an impurity that was there during growth may be bonded otherwise. The search can move the defect by a bond or more, and to another place at each charge. Our plane-wave PAW DFT code relaxed each charge at fixed volume and spin, first in r²SCAN (500 eV) from distorted starts and from the neighbouring charges' structures, and then in HSE06 (450 eV) from the best of those, at Γ. Spin–orbit coupling and zero-point motion are left out. Charged cells have Kumagai and Oba's correction, and vertical levels that of Gake et al., both in our own code, with the film's dielectric constants from perturbation theory in r²SCAN, at Γ in one to three of its cells.", "known_error": "In our tests, mostly on vacancies, H and main-group guests in oxides and nitrides, a site's thermodynamic level in HSE06 moved by 0.05 eV in VASP at the same structures (root mean square), by 0.2 in a cell four times as large, and by 0.2 with 60% more starts, which moved a mean of six sites by 0.1. Most hardly moved, and a few by 1 eV or more. Those starts moved HSE06's vertical levels by 0.4 eV, and formation energies in both HSE06 and r²SCAN by 0.2, apart from two sites in Si₃N₄. Where we compared them, HSE06's gaps of such cells lay from about 1.5 eV under measured ones (SiO₂ and AlN) to about 1 over (Nb₂O₅), so whether a level near an edge is in a real film's gap isn't settled.", "check_against_measurements": "In HSE06, eleven vertical levels in amorphous oxides were 0.9 eV from measured absorption, photoemission and detrapping energies (root mean square), which misses our bar of 0.6, though an absorption also has the attraction that these leave out. The error in a change was 1.2 eV, against 2.1 for predicting none. HSE06's thermodynamic levels in two silicate glasses failed against redox potentials in melts: under 80% of pairs were in order, and changes were worse than predicting none. A melt compensates each charge and these cells don't, and the errors follow the defect's charge, by about 1 eV for each unit.", "warnings": [], "definitions": "A level is the Fermi level at which two relaxed charges are equal in energy, whatever barrier lies between them. A vertical level keeps the atoms of its first charge, and has no attraction between electron and hole. Each method's edges are its own highest filled and lowest empty levels of the same cell with nothing added. They can be tail states, and they and the film's own traps can lie on the miscoordinated atoms that a fast quench leaves. U is the level at which a charge gains an electron less that at which it loses one. It is given only at sites where every carrier is on or beside the defect, so its mean needn't be the difference of the mean levels. A carrier counts as spread if under about half of it lies in a sphere of 15 atoms' volume. So small a cell can't hold a shallow, hydrogen-like state. A state with no unpaired electron is spin-restricted. Each method has its own state of each charge, which is the lowest that it found, except that one with a spread carrier has to be 0.7 eV lower to count, and one with a carrier trapped elsewhere 0.5 eV. Charges that weren't tried can be lower, as the film itself can trap further carriers. A bond is any contact within 0.45 Å of the covalent radii's sum that no third atom bridges at over 80°. Formation energies have the Fermi level at the method's own valence edge, and exchange atoms with Cl₂ molecules. They leave out what the glass itself gained, where undoing the defect shows a gain.", "charges_tried": ["+1", "0", "−1"], "sites": 6, "levels": [{"charges": "+1/0", "above_valence_edge_in_hse06_ev": {"mean": 1.95, "standard_deviation": 0.15, "sites": 6}, "below_conduction_edge_in_hse06_ev": {"mean": 2.86, "standard_deviation": 0.22, "sites": 6}, "above_valence_edge_by_site_in_hse06_ev": [2.19, 2.0, 1.85, 1.96, 1.75, 1.94], "above_valence_edge_where_all_carriers_are_on_or_beside_the_defect_in_hse06_ev": {"mean": 1.95, "standard_deviation": 0.16, "sites": 5}, "above_valence_edge_in_r2scan_ev": {"mean": 0.94, "standard_deviation": 0.17, "sites": 6}, "notes_on_hse06": ["At 2 of the 6 sites the spin changes on the atoms beside the Cl, and hardly on the Cl itself.", "At 1 of the 6 sites a carrier lies mainly on the film's atoms beyond the defect's first neighbours at charge +1 and 0, in a trap that the film has anyway or that the defect made."]}, {"charges": "0/−1", "above_valence_edge_in_hse06_ev": {"mean": 1.18, "standard_deviation": 0.14, "sites": 6}, "below_conduction_edge_in_hse06_ev": {"mean": 3.63, "standard_deviation": 0.15, "sites": 6}, "above_valence_edge_by_site_in_hse06_ev": [0.93, 1.3, 1.13, 1.29, 1.3, 1.13], "above_valence_edge_where_all_carriers_are_on_or_beside_the_defect_in_hse06_ev": {"mean": 1.16, "standard_deviation": 0.15, "sites": 5}, "above_valence_edge_in_r2scan_ev": {"mean": 0.52, "standard_deviation": 0.1, "sites": 6}, "notes_on_hse06": ["At 2 of the 6 sites the spin changes on the atoms beside the Cl, and hardly on the Cl itself.", "At 1 of the 6 sites a carrier lies mainly on the film's atoms beyond the defect's first neighbours at charge 0, in a trap that the film has anyway or that the defect made."]}, {"charges": "+1/−1", "above_valence_edge_in_hse06_ev": {"mean": 1.56, "standard_deviation": 0.06, "sites": 6}, "below_conduction_edge_in_hse06_ev": {"mean": 3.24, "standard_deviation": 0.13, "sites": 6}, "above_valence_edge_by_site_in_hse06_ev": [1.56, 1.65, 1.49, 1.62, 1.52, 1.54], "above_valence_edge_where_all_carriers_are_on_or_beside_the_defect_in_hse06_ev": {"mean": 1.55, "standard_deviation": 0.06, "sites": 5}, "above_valence_edge_in_r2scan_ev": {"mean": 0.73, "standard_deviation": 0.08, "sites": 6}, "notes_on_hse06": ["At 1 of the 6 sites a carrier lies mainly on the film's atoms beyond the defect's first neighbours at charge +1, in a trap that the film has anyway or that the defect made."]}], "vertical_levels": [{"from_charge": "0", "to_charge": "+1", "above_valence_edge_in_hse06_ev": {"mean": -0.35, "standard_deviation": 0.36, "sites": 2}, "below_conduction_edge_in_hse06_ev": {"mean": 5.17, "standard_deviation": 0.1, "sites": 2}, "above_valence_edge_by_site_in_hse06_ev": [null, -0.09, -0.61, null, null, null], "notes_on_hse06": ["At 4 of the 6 sites there is no value, as a carrier lay away from the defect, the orbital nearest the gap wasn't the defect's, the changed state wasn't found on it, or a calculation failed. The mean leaves such sites out.", "At 2 of the 6 sites it lies within the valence band."]}, {"from_charge": "0", "to_charge": "−1", "above_valence_edge_in_hse06_ev": {"mean": 3.19, "standard_deviation": 0.23, "sites": 5}, "below_conduction_edge_in_hse06_ev": {"mean": 1.62, "standard_deviation": 0.32, "sites": 5}, "above_valence_edge_by_site_in_hse06_ev": [3.54, 2.95, 3.04, null, 3.16, 3.25], "notes_on_hse06": ["At 1 of the 6 sites there is no value, as a carrier lay away from the defect, the orbital nearest the gap wasn't the defect's, the changed state wasn't found on it, or a calculation failed. The mean leaves such sites out."]}, {"from_charge": "−1", "to_charge": "0", "above_valence_edge_in_hse06_ev": {"mean": 0.08, "sites": 1}, "below_conduction_edge_in_hse06_ev": {"mean": 4.92, "sites": 1}, "above_valence_edge_by_site_in_hse06_ev": [null, 0.08, null, null, null, null], "notes_on_hse06": ["At 5 of the 6 sites there is no value, as a carrier lay away from the defect, the orbital nearest the gap wasn't the defect's, the changed state wasn't found on it, or a calculation failed. The mean leaves such sites out."]}], "u_by_charge_in_hse06_ev": {"0": {"mean": -0.79, "standard_deviation": 0.29, "sites": 5}}, "states_in_hse06": [{"charge": "+1", "sites_by_where_its_carriers_lie": {"on or beside the defect": 5, "some trapped elsewhere in the film": 1}, "sites_where_it_is_the_lowest_of_the_charges_tried_somewhere_in_the_gap": 6, "sites_by_unpaired_electrons": {"0": 6}, "sites_with_a_new_bond_between_anions": {"Cl–O": 5, "O–O": 1}, "the_guests_spin_and_bonds_are_of": "the 5 of these sites with no carrier elsewhere", "bonds_of_the_added_Cl": {"Sr": {"mean_number": 2.0, "mean_length_angstrom": 3.08}, "O": {"mean_number": 1.0, "mean_length_angstrom": 1.66}}, "formation_energy_in_hse06_ev": {"mean": -1.04, "standard_deviation": 0.45, "sites": 6}, "formation_energy_in_r2scan_ev": {"mean": -0.4, "standard_deviation": 0.47, "sites": 6}}, {"charge": "0", "sites_by_where_its_carriers_lie": {"on or beside the defect": 5, "some trapped elsewhere in the film": 1}, "sites_where_it_is_the_lowest_of_the_charges_tried_somewhere_in_the_gap": 0, "sites_by_unpaired_electrons": {"1": 6}, "sites_by_element_with_most_spin": {"O": 6}, "the_guests_spin_and_bonds_are_of": "the 5 of these sites with no carrier elsewhere", "spin_on_the_added_Cl_where_the_state_has_unpaired_electrons": {"mean": 0.19, "standard_deviation": 0.11, "sites": 5}, "bonds_of_the_added_Cl": {"Sr": {"mean_number": 3.2, "mean_length_angstrom": 2.99}, "Ti": {"mean_number": 0.4, "mean_length_angstrom": 2.77}}, "formation_energy_in_hse06_ev": {"mean": 0.91, "standard_deviation": 0.4, "sites": 6}, "formation_energy_in_r2scan_ev": {"mean": 0.54, "standard_deviation": 0.41, "sites": 6}}, {"charge": "−1", "sites_where_it_is_the_lowest_of_the_charges_tried_somewhere_in_the_gap": 6, "sites_by_unpaired_electrons": {"0": 6}, "bonds_of_the_added_Cl": {"Sr": {"mean_number": 3.3, "mean_length_angstrom": 2.93}, "Ti": {"mean_number": 0.5, "mean_length_angstrom": 2.6}}, "formation_energy_in_hse06_ev": {"mean": 2.09, "standard_deviation": 0.42, "sites": 6}, "formation_energy_in_r2scan_ev": {"mean": 1.06, "standard_deviation": 0.4, "sites": 6}}], "film": {"cells": 6, "atoms_in_a_cell": {"O": 63, "Sr": 21, "Ti": 21}, "atoms_of_all_its_cells_by_number_of_bonds_in_r2scan": {"O": {"2": 2, "3": 56, "4": 251, "5": 65, "6": 4}, "Sr": {"4": 1, "5": 1, "6": 40, "7": 49, "8": 28, "9": 6, "11": 1}, "Ti": {"4": 16, "5": 76, "6": 34}}, "density_in_r2scan_rvv10_g_per_cm3": 4.22, "static_dielectric_constant_in_r2scan": 15.33, "electronic_dielectric_constant_in_r2scan": 3.77, "gap_in_hse06_ev": 4.81, "gap_in_r2scan_ev": 3.46, "cells_found_to_trap_one_hole_stably_with_nothing_added_in_hse06": "6 of 6", "level_of_that_hole_above_valence_edge_in_hse06_ev": {"mean": 0.97, "standard_deviation": 0.1, "sites": 6}, "cells_found_to_trap_one_electron_stably_with_nothing_added_in_hse06": "6 of 6", "level_of_that_electron_above_valence_edge_in_hse06_ev": {"mean": 4.03, "standard_deviation": 0.15, "sites": 6}}, "run_times": ["a batch of r²SCAN relaxations in our DFT code, 127 runs (105 to 106 atoms): 13 to 798 s each on 16 vCPUs (AMD EPYC, Intel Xeon).", "a batch of HSE06 relaxations in our DFT code, 36 runs (2 to 106 atoms): 10 to 498 s each on 16 vCPUs (AMD EPYC).", "a batch of HSE06 single points in our DFT code, 5 runs (106 atoms): 47 to 348 s each on 16 vCPUs (AMD EPYC)."]}